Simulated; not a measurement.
{"formula": "Sc2WFe3", "space_group": "P6_3/mmc", "property": "altermagnetism and spin splitting", "method": {"name": "r²SCAN", "program": "dft", "known_error": "Its classing of a given order agreed with a second analysis for all 137 antiferromagnets in our tests, so it is as sure as the calculated order and structure."}, "notes": ["The values leave out spin–orbit coupling.", "The remaining notes are on the crystal's structure and ground state.", "r²SCAN puts the magnetic metals Cr, Fe and Co too low in energy beside many of their compounds, so one that has been made can seem unstable, most of all where that element is among its competing phases.", "r²SCAN can give a metal moments that are too large, or that the real one lacks, and can choose the wrong order."], "structure": {"cell": {"a": 5.118, "c": 8.109}, "sites": [["Sc", "4f", "1/3", "2/3", 0.0611], ["W", "2a", 0, 0, 0], ["Fe", "6h", 0.8278, 0.6556, 0.25]], "relaxed_in": "r²SCAN", "starting_structure": "a calculated one from the Alexandria database"}, "values": {"is_altermagnet": false, "largest_spin_moment_within_a_sphere_μB": 2.27}, "ground_state": {"method": "r²SCAN", "program": "dft", "energy_above_hull_meV_per_atom": 102, "magnetic_order": "antiferromagnetic"}, "notes_on_the_results": {"notes": ["In the calculated order, spins are parallel out to 2.64 Å, and opposed in all of the Fe–Fe pairs at 4.33 Å and in none at 4.43 Å. The real crystal's pattern can be another.", "It isn't an altermagnet, since an inversion takes one spin's atoms to the other's, which makes the two spins' bands the same at every k-point. None of the orders that were searched is one."]}}